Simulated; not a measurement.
{"formula": "RhRuTaO6", "space_group": "P4_2nm", "property": "effective masses", "method": {"name": "r²SCAN without spin–orbit coupling or phonons, as the bare bands' conductivity masses, averaged over each edge's carriers at 300 K", "program": "The DFT code and BoltzTraP2 26.3.1"}, "notes": ["A carrier's mass is the harmonic mean over directions.", "The distance to the next band is the least at one k-point, among the states within 0.1 eV of the edge.", "Spin–orbit coupling on its heavy atoms can change the masses markedly.", "The moments are held in their order, which a real crystal may have lost at 300 K. Another order, even of nearly the same energy, can halve or double a heavy mass.", "The remaining notes are on the crystal's structure and ground state.", "The magnetic orders were compared without spin–orbit coupling, which is strong on Ru, and can change which is lowest.", "r²SCAN can choose the wrong magnetic order, or give one to a crystal that really has none."], "caution": "Some of these results are doubtful; see the notes after them.", "structure": {"cell": {"a": 4.651, "c": 9.143}, "sites": [["Rh", "2a", 0, 0, 0], ["Ru", "2a", 0, 0, 0.3379], ["Ta", "2a", 0, 0, 0.6671], ["O", "4c", 0.1949, 0.1949, 0.1704], ["O", "4c", 0.1977, 0.1977, 0.5067], ["O", "4c", 0.202, 0.202, 0.83]], "relaxed_in": "r²SCAN", "starting_structure": "a calculated one from the Alexandria database"}, "values": {"electron_mass_mₑ": 6.6, "electron_masses_by_direction_mₑ": {"in the ab plane": 6.8, "along c": 6.4}, "electron_density_of_states_mass_mₑ": 10, "effective_density_of_conduction_states_at_300_K_per_cm3": 8.5e+20, "distance_to_the_next_conduction_band_of_its_spin_eV": 0.0, "hole_mass_mₑ": 3.3, "hole_masses_by_direction_mₑ": {"in the ab plane": 2.7, "along c": 6.1}, "hole_density_of_states_mass_mₑ": 3.6, "effective_density_of_valence_states_at_300_K_per_cm3": 1.7e+20, "distance_to_the_next_valence_band_of_its_spin_eV": 0.0}, "ground_state": {"method": "r²SCAN", "program": "dft", "energy_above_hull_meV_per_atom": 25, "magnetic_order": "antiferromagnetic"}, "notes_on_the_results": {"notes": ["Two bands of one spin meet at the conduction bottom, to within 5 meV.", "The gap of these bands, 0.50 eV, is well under HSE06's, 1.78, but HSE06 can overstate the gaps of such compounds, so either may be the nearer.", "The real crystal may be a metal, without these band edges.", "The magnetic cell is twice as large as the crystal's primitive cell. That folds the bands, so the next band can be the same one, brought from another wavevector.", "The remaining notes are on the crystal's structure and ground state.", "Without a U, the gap in r²SCAN of a compound with moments on an open d shell can be several times too narrow."], "on_the_method": {"known_error": "We have no test on magnets or on bands as narrow as its electrons' and holes', whose masses depend strongly on the functional, and whose real carriers often hop as small polarons."}}, "run_times": {"this_property": ["r²SCAN single point with band energies, 7 runs (36 atoms, 243 k-points, spin-polarised): from 30 s (bands at 6 k-points) to 5.3 min (bands at 320 k-points) on 16 vCPUs, summing to 15 min.", "BoltzTraP2, band interpolation and Boltzmann transport (36 atoms, 20 bands, 352 irreducible k-points): 12 s on 4 vCPUs (AMD EPYC).", "Together these used 4.0 vCPU-hours."]}}